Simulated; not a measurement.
{"material": "TiZn₃ on AlGaN₂(0001)", "family": "contacts to nitride semiconductors", "design": {"semiconductor": "AlGaN2", "face": "(0001)", "contact": "TiZn3"}, "name": "TiZn₃ on AlGaN₂(0001)", "semiconductor": "AlGaN2", "semiconductor_face": "(0001)", "contact": "TiZn3", "contact_structure": "relaxed from COD 1527931", "contact_space_group": "Pm-3m", "spin": "none, so any magnetic order is left out", "terminating_element": null, "segregated_element": null, "method": "Periodic cells of alternating semiconductor and contact, each with two interfaces and its own orientation of the contact, which takes the strain. The learned potential PET-MAD chose each cell's endings and arrangement. Our DFT code then relaxed all but the semiconductor's middle in r²SCAN (PAW, 480 eV). A barrier joins r²SCAN's Fermi level to the bulk's HSE06 band edges through the electrostatic potential in that middle, with spin–orbit coupling in the valence edge. It is the named face's, and the interface energy is the mean of that face's and the opposite one's. The interface energy is against the bulk semiconductor and the strained contact, whose strain energy is the learned potential's, at the chemical potentials given, which are in the middle of any range that is left free, and against the pure element for any added atoms. That with no reservoir has each cell at the potentials that favour it least, of those that the two crystals allow with the difference between the two mixed elements held as given. A relaxation has settled once its forces are under 0.12 eV/Å and the next step promises under 0.03 eV, or once they are under 0.35 eV/Å and two steps have gained under 0.03 eV.", "check_against_measurements": {"summary": "This method failed its comparison with measurements on such contacts. Against published electron barriers of 13 contacts on GaN and AlN, it was 1.16 eV off (root mean square), though studies of n-type and p-type layers differ by more than that among themselves. Within one study, the difference between two contacts was 1.00 eV off, which is worse than the 0.42 eV of predicting none. AlGaN₂, BN, most compounds and interface energies are unchecked. That comparison came before the search was made to favour stoichiometric faces, and a rerun of most of its cases was still worse than predicting none. The calculated gaps of GaN and AlN are 3.15 and 5.61 eV, against a measured 3.43 (Liu et al., MRS Proceedings) and 6.02 (Physical Review B 82, 075208, 2010). So these values are this method's, and aren't known to be a real contact's.", "properties": {}}, "notes": ["across this face the ordered alloy is a stack of pure planes, and each face is tried with only three of its four endings, so which parent compound's layer the contact meets, and a surplus of up to a plane, needn't be a preference", "on this polar face the barrier is rough, as the potential's slope in the semiconductor's middle is followed in a straight line to the face", "every interface is clean and at 0 K; the search lets the outer 3 to 4 Å of each crystal mix, which for a reactive metal can take up most or all of the contact, as that may be only 11 Å thick", "the search is short and can miss the lowest arrangement, and the barriers have no image lowering or band bending", "the k-mesh is shifted to leave out the zone's centre, so states at a band's very edge aren't sampled; a negative barrier means that the Fermi level lies in the band, and its size is rough", "VASP supplied the band edges' small steps from the k-mesh to the true extrema, and the spin–orbit shift", "the two mixed elements' chemical potentials differ as the energies of formation of AlN and GaN do, or as nearly as the contact allows", "in choosing the cells, any more or less N than a stoichiometric face has was priced at whichever end of the semiconductor's range of chemical potentials favours it least", "AlGaN₂ is an ordered crystal, which stands for the alloy with equal parts", "the search could add or remove outer atoms, so the element that meets the contact needn't be the one that usually ends this face"], "caution": "Some of these results are doubtful; see the notes after them.", "electron_barrier_eV": 1.54, "hole_barrier_eV": 2.64, "hse06_band_gap_eV": 4.18, "interface_energy_J_per_m2": 0.02, "interface_energy_with_no_reservoir_J_per_m2": 0.68, "values_are": "means over the cells", "cells_without_a_result": 0, "barrier_standard_error_eV": 0.39, "barrier_standard_error_is": "from these cells' scatter", "chemical_potentials_against_the_elements_eV": {"Al": -2.6, "Ga": -0.65, "N": -0.65, "Ti": -0.45, "Zn": -0.15}, "cells": [{"contact_face": "(111)", "contact_strains_percent": [-0.7, -0.7], "area_angstrom2": 25.7, "formula": "Al12Ga13N27Ti6Zn18", "electron_barrier_eV": 1.15, "hole_barrier_eV": 3.03, "interface_energy_J_per_m2": 0.26, "rough_electron_barrier_at_the_opposite_face_eV": 2.45, "k_mesh": [6, 6, 1], "largest_force_eV_per_angstrom": 0.081, "relaxation_settled": true, "thickest_mixed_layer_angstrom": 0.3, "contact_atoms": 24, "contact_atoms_over_3.6_angstrom_from_the_semiconductors": 16, "structure_from_the_learned_potential": {"lattice_angstrom": [[0.0, 5.448, 0.0], [-4.718, -2.724, 0.0], [-1.572, 0.899, 36.405]], "species": ["Ti", "Zn", "Zn", "Zn", "Zn", "Zn", "Zn", "N", "N", "N", "Ga", "Ga", "Ga", "N", "N", "N", "Al", "Al", "Al", "N", "N", "N", "Ga", "Ga", "Ga", "N", "N", "N", "Al", "Al", "Al", "N", "N", "N", "Ga", "Ga", "Ga", "N", "N", "N", "Al", "Al", "Al", "N", "N", "N", "Ga", "Ga", "Ga", "N", "N", "Al", "Al", "N", "Al", "N", "N", "N", "Ti", "Ti", "Ga", "Zn", "Zn", "Zn", "Zn", "Zn", "Zn", "Ti", "Zn", "Zn", "Ti", "Zn", "Zn", "Zn", "Ti", "Zn"], "cartesian_positions_angstrom": [[-0.005, 3.62, -14.605], [-2.332, -0.479, -14.57], [-0.006, 0.93, -14.577], [-2.393, 2.241, -14.57], [-3.394, 0.162, -12.42], [-0.024, 5.145, -12.423], [-1.309, 2.846, -12.422], [-1.576, 2.719, -10.502], [-3.141, -0.001, -10.502], [-0.003, 0.004, -10.504], [-4.717, -0.913, -9.851], [-3.143, 1.819, -9.851], [-1.577, -0.908, -9.851], [0.0, 1.814, -7.896], [-3.145, 1.816, -7.896], [-1.574, -0.908, -7.896], [-1.572, 2.723, -7.316], [-0.0, -0.001, -7.316], [-3.146, -0.0, -7.316], [-3.147, 0.001, -5.427], [-0.001, -0.001, -5.427], [-1.573, 2.724, -5.427], [-4.719, -0.908, -4.758], [-1.574, 4.541, -4.758], [-3.146, 1.817, -4.758], [-4.718, -0.908, -2.798], [-1.573, 4.54, -2.798], [-3.145, 1.816, -2.798], [-3.145, 0.0, -2.226], [0.0, 0.0, -2.226], [-1.573, 2.724, -2.226], [-3.145, 0.0, -0.334], [0.0, 0.0, -0.334], [-1.573, 2.724, -0.334], [-4.718, -0.908, 0.334], [-1.573, 4.54, 0.334], [-3.145, 1.816, 0.334], [-4.718, -0.908, 2.3], [-1.573, 4.54, 2.3], [-3.145, 1.816, 2.3], [-3.145, 0.0, 2.872], [0.0, 0.0, 2.872], [-1.573, 2.724, 2.872], [-3.147, -0.001, 4.778], [-0.002, 0.003, 4.778], [-1.572, 2.725, 4.778], [-4.719, -0.907, 5.421], [-1.573, 4.541, 5.418], [-3.147, 1.817, 5.41], [-3.146, 1.815, 7.386], [-4.718, -0.908, 7.422], [-4.706, 2.713, 7.946], [-1.589, 2.718, 7.945], [-1.573, -0.908, 7.41], [-3.143, 0.016, 7.947], [-4.722, 2.711, 9.86], [-1.582, 2.729, 9.858], [-3.141, 0.006, 9.861], [-1.576, 4.54, 10.56], [-4.721, -0.907, 10.543], [-3.151, 1.822, 10.95], [-3.149, -1.17, 12.918], [-1.006, 0.567, 12.92], [-0.577, 3.294, 12.916], [-3.896, 0.45, 15.033], [-1.592, 1.834, 15.037], [-3.943, 3.128, 15.037], [-1.574, 4.53, 15.175], [-0.781, 3.141, 17.348], [-0.768, 0.452, 17.351], [-3.144, 1.798, 17.274], [-3.162, -0.918, 17.35], [-2.369, 0.442, 19.566], [-2.36, 3.149, 19.567], [-4.718, -0.924, 19.625], [-4.706, 1.805, 19.568]]}, "structure_relaxed_in_r2scan": {"lattice_angstrom": [[0.0, 5.448, 0.0], [-4.718, -2.724, 0.0], [-1.547, 0.94, 36.422]], "species": ["Ti", "Zn", "Zn", "Zn", "Zn", "Zn", "Zn", "N", "N", "N", "Ga", "Ga", "Ga", "N", "N", "N", "Al", "Al", "Al", "N", "N", "N", "Ga", "Ga", "Ga", "N", "N", "N", "Al", "Al", "Al", "N", "N", "N", "Ga", "Ga", "Ga", "N", "N", "N", "Al", "Al", "Al", "N", "N", "N", "Ga", "Ga", "Ga", "N", "N", "Al", "Al", "N", "Al", "N", "N", "N", "Ti", "Ti", "Ga", "Zn", "Zn", "Zn", "Zn", "Zn", "Zn", "Ti", "Zn", "Zn", "Ti", "Zn", "Zn", "Zn", "Ti", "Zn"], "cartesian_positions_angstrom": [[-0.004, 3.626, -14.616], [-2.328, -0.501, -14.54], [-0.016, 0.942, -14.538], [-2.412, 2.23, -14.527], [-3.369, 0.194, -12.418], [-0.05, 5.147, -12.413], [-1.289, 2.828, -12.412], [-1.573, 2.721, -10.49], [-3.141, 0.002, -10.492], [-0.003, 0.003, -10.49], [-4.715, -0.913, -9.856], [-3.142, 1.821, -9.856], [-1.578, -0.906, -9.855], [0.001, 1.816, -7.882], [-3.144, 1.817, -7.882], [-1.573, -0.907, -7.882], [-1.572, 2.725, -7.32], [0.0, -0.0, -7.32], [-3.146, 0.001, -7.32], [-3.145, 0.0, -5.419], [0.0, 0.0, -5.419], [-1.572, 2.724, -5.419], [-4.718, -0.908, -4.766], [-1.572, 4.54, -4.766], [-3.145, 1.816, -4.766], [-4.718, -0.908, -2.798], [-1.573, 4.54, -2.798], [-3.145, 1.816, -2.798], [-3.145, 0.0, -2.226], [0.0, 0.0, -2.226], [-1.573, 2.724, -2.226], [-3.145, 0.0, -0.334], [0.0, 0.0, -0.334], [-1.573, 2.724, -0.334], [-4.718, -0.908, 0.334], [-1.573, 4.54, 0.334], [-3.145, 1.816, 0.334], [-4.718, -0.908, 2.3], [-1.573, 4.54, 2.3], [-3.145, 1.816, 2.3], [-3.145, 0.0, 2.872], [0.0, 0.0, 2.872], [-1.573, 2.724, 2.872], [-3.146, -0.001, 4.769], [-0.001, 0.0, 4.769], [-1.572, 2.724, 4.769], [-4.718, -0.908, 5.428], [-1.573, 4.54, 5.428], [-3.146, 1.816, 5.422], [-3.146, 1.816, 7.383], [-4.718, -0.909, 7.396], [-4.71, 2.718, 7.959], [-1.583, 2.718, 7.96], [-1.575, -0.909, 7.395], [-3.146, 0.012, 7.962], [-4.737, 2.727, 9.847], [-1.565, 2.732, 9.849], [-3.143, -0.012, 9.852], [-1.576, 4.542, 10.591], [-4.723, -0.909, 10.597], [-3.153, 1.825, 10.9], [-3.119, -1.191, 12.95], [-1.01, 0.552, 12.948], [-0.562, 3.307, 12.952], [-3.888, 0.442, 15.054], [-1.595, 1.827, 15.055], [-3.942, 3.123, 15.054], [-1.571, 4.514, 15.22], [-0.769, 3.132, 17.378], [-0.765, 0.459, 17.384], [-3.138, 1.815, 17.31], [-3.176, -0.904, 17.376], [-2.373, 0.451, 19.587], [-2.348, 3.162, 19.598], [-4.72, -0.926, 19.667], [-4.697, 1.816, 19.59]]}}, {"contact_face": "(100)", "contact_strains_percent": [-0.7, -4.4], "area_angstrom2": 42.8, "formula": "Al20Ga19N45Ti12Zn29", "electron_barrier_eV": 1.93, "hole_barrier_eV": 2.25, "interface_energy_J_per_m2": -0.22, "rough_electron_barrier_at_the_opposite_face_eV": 0.58, "k_mesh": [6, 4, 1], "largest_force_eV_per_angstrom": 0.086, "relaxation_settled": true, "thickest_mixed_layer_angstrom": 0.5, "contact_atoms": 41, "contact_atoms_over_3.6_angstrom_from_the_semiconductors": 24, "structure_from_the_learned_potential": {"lattice_angstrom": [[0.0, 5.448, 0.0], [-7.864, -2.724, 0.0], [2.611, 3.16, 35.277]], "species": ["Zn", "Zn", "Zn", "Zn", "Zn", "Zn", "Zn", "Zn", "Zn", "Ti", "Ti", "N", "N", "N", "N", "N", "Ti", "Ga", "Ga", "Ga", "Ga", "N", "N", "N", "N", "N", "Al", "Al", "Al", "Al", "Al", "N", "N", "N", "N", "N", "Ga", "Ga", "Ga", "Ga", "Ga", "N", "N", "N", "N", "N", "Al", "Al", "Al", "Al", "Al", "N", "N", "N", "N", "N", "Ga", "Ga", "Ga", "Ga", "Ga", "N", "N", "N", "N", "N", "Al", "Al", "Al", "Al", "Al", "N", "N", "N", "N", "N", "Ga", "Ga", "Ga", "Ga", "Ga", "N", "N", "N", "N", "N", "Al", "Al", "Al", "Al", "Al", "N", "N", "N", "N", "N", "Zn", "Zn", "Ti", "Ti", "Ti", "Zn", "Zn", "Zn", "Zn", "Zn", "Zn", "Ti", "Ti", "Ti", "Zn", "Zn", "Zn", "Zn", "Zn", "Zn", "Zn", "Zn", "Zn", "Ti", "Ti", "Ti", "Zn", "Zn", "Zn"], "cartesian_positions_angstrom": [[-5.503, 1.744, -14.311], [-5.473, -0.98, -14.312], [-2.868, 1.635, -14.305], [-0.232, 1.638, -14.296], [-2.821, -0.935, -14.253], [-0.28, 4.509, -14.251], [-4.081, 3.113, -12.579], [-6.889, 0.389, -12.562], [-1.557, 2.816, -12.54], [-4.228, 0.42, -12.271], [-6.73, -2.302, -12.253], [-4.769, 2.673, -10.58], [-6.248, -0.055, -10.57], [-7.799, -2.693, -10.547], [-3.207, 0.032, -10.545], [-1.571, 2.772, -10.464], [-1.57, 4.602, -9.978], [-3.158, 1.855, -9.843], [-7.854, -0.874, -9.837], [-4.738, -0.99, -9.81], [-6.271, 1.731, -9.807], [-1.572, 4.558, -7.978], [-3.151, 1.823, -7.911], [0.006, 1.823, -7.906], [-4.72, -0.923, -7.892], [-6.288, 1.801, -7.89], [-1.574, 2.732, -7.324], [-3.15, 0.007, -7.315], [0.004, 0.007, -7.313], [-4.718, 2.715, -7.283], [-6.291, -0.009, -7.282], [-6.291, -0.002, -5.424], [-3.143, 0.001, -5.447], [-4.72, 2.722, -5.425], [-0.004, 0.0, -5.445], [-1.574, 2.73, -5.453], [-7.869, -0.907, -4.747], [-4.715, -0.907, -4.741], [-6.295, 1.817, -4.741], [-1.574, 4.541, -4.748], [-3.142, 1.817, -4.747], [-7.864, -0.908, -2.798], [-4.718, -0.908, -2.798], [-6.291, 1.816, -2.798], [-1.573, 4.54, -2.798], [-3.145, 1.816, -2.798], [-6.291, 0.0, -2.226], [-3.145, 0.0, -2.226], [-4.718, 2.724, -2.226], [0.0, 0.0, -2.226], [-1.573, 2.724, -2.226], [-6.291, 0.0, -0.334], [-3.145, 0.0, -0.334], [-4.718, 2.724, -0.334], [0.0, 0.0, -0.334], [-1.573, 2.724, -0.334], [-7.864, -0.908, 0.334], [-4.718, -0.908, 0.334], [-6.291, 1.816, 0.334], [-1.573, 4.54, 0.334], [-3.145, 1.816, 0.334], [-7.864, -0.908, 2.3], [-4.718, -0.908, 2.3], [-6.291, 1.816, 2.3], [-1.573, 4.54, 2.3], [-3.145, 1.816, 2.3], [-6.291, 0.0, 2.872], [-3.145, 0.0, 2.872], [-4.718, 2.724, 2.872], [0.0, 0.0, 2.872], [-1.573, 2.724, 2.872], [-6.288, -0.0, 4.77], [-3.147, 0.001, 4.771], [-4.723, 2.724, 4.77], [-0.0, 0.001, 4.771], [-1.574, 2.726, 4.773], [-7.86, -0.905, 5.421], [-4.716, -0.91, 5.425], [-6.294, 1.814, 5.424], [-1.573, 4.545, 5.422], [-3.15, 1.819, 5.421], [-3.154, 1.822, 7.392], [-7.855, -0.902, 7.393], [-6.3, 1.805, 7.402], [-4.708, -0.918, 7.402], [-1.572, 4.552, 7.399], [-1.573, 2.734, 7.94], [-3.146, 0.007, 7.954], [-7.862, -2.717, 7.954], [-4.73, 2.714, 7.961], [-6.279, -0.009, 7.962], [-1.576, 2.688, 9.824], [-4.846, 2.659, 9.882], [-6.166, -0.064, 9.884], [-0.006, 0.086, 9.881], [-3.142, 0.087, 9.882], [-3.17, 3.609, 10.63], [-7.846, 0.885, 10.634], [-1.573, 1.005, 10.596], [-4.699, 0.894, 10.703], [-6.313, -1.83, 10.702], [-0.238, 2.154, 12.961], [-0.262, 4.899, 12.98], [-2.879, -0.551, 12.976], [-2.901, 2.151, 12.962], [-5.463, -0.581, 13.086], [-5.544, 2.145, 13.087], [-4.196, 0.808, 15.053], [-1.571, 3.531, 15.001], [-6.806, -1.915, 15.058], [-4.179, 3.522, 15.009], [-1.571, 0.812, 14.974], [-6.824, 0.799, 15.013], [-5.492, 2.18, 17.025], [-2.868, -0.551, 17.01], [-0.263, 2.174, 17.006], [-2.874, 2.179, 17.01], [-0.263, 4.89, 17.006], [-5.493, -0.558, 17.026], [-4.191, 0.808, 18.993], [-1.562, 3.528, 18.998], [-6.813, -1.916, 18.99], [-4.204, 3.541, 19.066], [-1.554, 0.815, 19.059], [-6.809, 0.81, 19.008]]}, "structure_relaxed_in_r2scan": {"lattice_angstrom": [[0.0, 5.448, 0.0], [-7.864, -2.724, 0.0], [2.634, 3.393, 35.364]], "species": ["Zn", "Zn", "Zn", "Zn", "Zn", "Zn", "Zn", "Zn", "Zn", "Ti", "Ti", "N", "N", "N", "N", "N", "Ti", "Ga", "Ga", "Ga", "Ga", "N", "N", "N", "N", "N", "Al", "Al", "Al", "Al", "Al", "N", "N", "N", "N", "N", "Ga", "Ga", "Ga", "Ga", "Ga", "N", "N", "N", "N", "N", "Al", "Al", "Al", "Al", "Al", "N", "N", "N", "N", "N", "Ga", "Ga", "Ga", "Ga", "Ga", "N", "N", "N", "N", "N", "Al", "Al", "Al", "Al", "Al", "N", "N", "N", "N", "N", "Ga", "Ga", "Ga", "Ga", "Ga", "N", "N", "N", "N", "N", "Al", "Al", "Al", "Al", "Al", "N", "N", "N", "N", "N", "Zn", "Zn", "Ti", "Ti", "Ti", "Zn", "Zn", "Zn", "Zn", "Zn", "Zn", "Ti", "Ti", "Ti", "Zn", "Zn", "Zn", "Zn", "Zn", "Zn", "Zn", "Zn", "Zn", "Ti", "Ti", "Ti", "Zn", "Zn", "Zn"], "cartesian_positions_angstrom": [[-5.523, 1.519, -14.321], [-5.514, -1.208, -14.312], [-2.855, 1.494, -14.358], [-0.322, 1.503, -14.388], [-2.852, -1.196, -14.362], [-0.332, 4.261, -14.366], [-4.244, 2.863, -12.551], [-6.796, 0.163, -12.565], [-1.58, 2.829, -12.558], [-4.031, 0.141, -12.374], [-7.022, -2.561, -12.393], [-4.73, 2.754, -10.49], [-6.262, 0.029, -10.503], [-7.796, -2.685, -10.52], [-3.209, 0.038, -10.514], [-1.569, 2.762, -10.447], [-1.571, 4.595, -10.032], [-3.164, 1.865, -9.85], [-7.833, -0.856, -9.856], [-4.765, -0.927, -9.79], [-6.236, 1.798, -9.801], [-1.569, 4.574, -7.99], [-3.145, 1.838, -7.887], [0.009, 1.838, -7.893], [-4.717, -0.891, -7.852], [-6.285, 1.832, -7.858], [-1.568, 2.752, -7.343], [-3.137, 0.023, -7.323], [-0.0, 0.023, -7.326], [-4.712, 2.738, -7.285], [-6.291, 0.016, -7.285], [-6.29, 0.01, -5.408], [-3.136, 0.011, -5.433], [-4.715, 2.733, -5.408], [-0.005, 0.011, -5.436], [-1.57, 2.744, -5.446], [-7.868, -0.897, -4.756], [-4.711, -0.896, -4.751], [-6.294, 1.829, -4.75], [-1.57, 4.55, -4.753], [-3.136, 1.827, -4.756], [-7.864, -0.908, -2.798], [-4.718, -0.908, -2.798], [-6.291, 1.816, -2.798], [-1.573, 4.54, -2.798], [-3.145, 1.816, -2.798], [-6.291, 0.0, -2.226], [-3.145, 0.0, -2.226], [-4.718, 2.724, -2.226], [0.0, 0.0, -2.226], [-1.573, 2.724, -2.226], [-6.291, 0.0, -0.334], [-3.145, 0.0, -0.334], [-4.718, 2.724, -0.334], [0.0, 0.0, -0.334], [-1.573, 2.724, -0.334], [-7.864, -0.908, 0.334], [-4.718, -0.908, 0.334], [-6.291, 1.816, 0.334], [-1.573, 4.54, 0.334], [-3.145, 1.816, 0.334], [-7.864, -0.908, 2.3], [-4.718, -0.908, 2.3], [-6.291, 1.816, 2.3], [-1.573, 4.54, 2.3], [-3.145, 1.816, 2.3], [-6.291, 0.0, 2.872], [-3.145, 0.0, 2.872], [-4.718, 2.724, 2.872], [0.0, 0.0, 2.872], [-1.573, 2.724, 2.872], [-6.286, -0.006, 4.76], [-3.145, -0.003, 4.761], [-4.722, 2.717, 4.76], [0.0, -0.003, 4.761], [-1.572, 2.722, 4.761], [-7.861, -0.91, 5.429], [-4.713, -0.918, 5.429], [-6.294, 1.807, 5.43], [-1.572, 4.538, 5.431], [-3.147, 1.814, 5.429], [-3.15, 1.815, 7.383], [-7.857, -0.91, 7.383], [-6.302, 1.794, 7.389], [-4.705, -0.931, 7.388], [-1.572, 4.542, 7.389], [-1.572, 2.728, 7.966], [-3.145, 0.0, 7.963], [-7.863, -2.725, 7.965], [-4.732, 2.699, 7.97], [-6.274, -0.025, 7.966], [-1.571, 2.694, 9.841], [-4.864, 2.611, 9.865], [-6.138, -0.112, 9.858], [-0.014, 0.089, 9.864], [-3.13, 0.094, 9.858], [-3.2, 3.602, 10.665], [-7.8, 0.871, 10.665], [-1.573, 0.993, 10.587], [-4.71, 0.847, 10.723], [-6.296, -1.872, 10.713], [-0.236, 2.152, 12.966], [-0.274, 4.953, 12.978], [-2.882, -0.511, 12.97], [-2.9, 2.136, 12.966], [-5.455, -0.597, 13.075], [-5.567, 2.13, 13.078], [-4.196, 0.82, 15.066], [-1.583, 3.569, 14.976], [-6.809, -1.899, 15.102], [-4.191, 3.535, 15.021], [-1.569, 0.845, 14.992], [-6.828, 0.813, 15.01], [-5.49, 2.179, 17.029], [-2.875, -0.543, 17.031], [-0.287, 2.208, 17.012], [-2.876, 2.199, 17.036], [-0.286, 4.891, 17.011], [-5.492, -0.525, 17.034], [-4.198, 0.828, 19.052], [-1.561, 3.55, 19.068], [-6.833, -1.906, 18.929], [-4.203, 3.55, 19.05], [-1.576, 0.828, 19.055], [-6.815, 0.82, 19.006]]}}], "notes_on_the_results": {"notes": ["in cell 2 the two interfaces together hold much more N than the semiconductor's formula gives, as the search could add and remove atoms; a real contact with less N to draw on could have another barrier", "a negative interface energy may mean that the two crystals gain by reacting, or may come from where a free chemical potential was put in its range. The barrier is that of the arrangements found, and another search could give a different one", "the search could add or remove atoms at the chemical potentials given, as if from a reservoir, and the interface energy includes what that gained; had the two crystals been their only source, with pure elements left over or the alloy's proportions shifted, the same cells would give 0.68 J/m², or less if those elements reacted in turn"]}, "run_times": ["structure search with the learned potential PET-MAD, 2 runs (76 to 125 atoms): 280 to 484 s each on 16 vCPUs (AMD EPYC, Intel Xeon).", "r²SCAN relaxation in our DFT code, 2 runs (76 to 125 atoms): 129 to 408 s each on 16 vCPUs (Intel Xeon).", "r²SCAN single point in our DFT code (76 atoms): 387 s on 16 vCPUs (Intel Xeon).", "r²SCAN single point in our DFT code (125 atoms): 143 s on 16 vCPUs (Intel Xeon)."]}